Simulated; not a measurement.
{"formula": "SrAu4Al4", "space_group": "I4/m", "property": "electric field gradients and quadrupole couplings", "method": {"name": "r²SCAN", "program": "dft", "known_error": "These runs use's own PAW data, which differ from the ground state's."}, "notes": ["The gradients are for atoms at rest. Vzz is the tensor's principal value of largest size. A coupling is the size of eQVzz/h, for the isotope's tabulated quadrupole moment Q (Stone, IAEA, INDC(NDS)-0833, 2021).", "Spin–orbit coupling is left out, which can move the gradients at and beside Au. In our tests it moved some heavy elements' by next to nothing, and Bi's in Bi₂Se₃ by over half."], "caution": "Some of these results are doubtful; see the notes after them.", "structure": {"cell": {"a": 8.818, "c": 4.788}, "sites": [["Sr", "2a", 0, 0, 0], ["Au", "8h", 0.1902, 0.3256, 0], ["Al", "8h", 0.1119, 0.6085, 0]], "relaxed_in": "r²SCAN", "starting_structure": "a calculated one from the Alexandria database"}, "values": {"sites": {"Sr": {"Vzz_1e21_V_per_m2": 6.54, "asymmetry": 0.0, "isotope": "87Sr", "quadrupole_coupling_size_MHz": 48.2, "highest_NQR_line_MHz": 8.03}, "Au": {"Vzz_1e21_V_per_m2": 34.9, "asymmetry": 0.35, "Vzz_axis": "at right angles to c", "isotope": "197Au", "quadrupole_coupling_size_MHz": 462, "highest_NQR_line_MHz": 236}, "Al": {"Vzz_1e21_V_per_m2": -1.38, "asymmetry": 0.91, "isotope": "27Al", "quadrupole_coupling_size_MHz": 4.9, "highest_NQR_line_MHz": 1.31}}}, "ground_state": {"method": "r²SCAN", "program": "dft", "energy_above_hull_meV_per_atom": 17, "magnetic_order": "none"}, "notes_on_the_results": {"notes": ["By Löwdin's projections in the DFT code, Au's d orbitals hold 9.59 electrons, and dxy + dx²−y² − (dxz + dyz)/2 − dz² is −0.11, with z along the axis of Vzz. These counts move charge from anions to cations, so they compare only between sites with like neighbours, and to about 0.03 electron. A positive imbalance makes Vzz more positive, but uneven p orbitals, which aren't counted, often outweigh it.", "The gradient at Au is less sure than the known error says. Those of linear gold(I) were 11 to 38% too small, and those of square-planar gold(III) up to 1.9 mm/s off, most of all where the measured one is near zero.", "At Sr and Al, a coarser mesh of k-points may change the gradient by up to a quarter, or by 0.04 × 10²¹ V/m² where it is small.", "Where the asymmetry is near 1, Vzz's sign and axis say little."]}, "run_times": {"this_property": ["r²SCAN single point with electric field gradients (9 atoms, 2,592 k-points): 2.9 min on 4 vCPUs (Intel Xeon).", "r²SCAN single point with electric field gradients on a coarser k-mesh as a check (9 atoms, 1,215 k-points): 72 s on 4 vCPUs (Intel Xeon).", "r²SCAN single point (9 atoms, 648 k-points): 33 s on 4 vCPUs (AMD EPYC).", "Together these used 18 vCPU-minutes."]}}